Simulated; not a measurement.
{"film": "amorphous In–Ga–Zn oxide (In:Ga:Zn = 10:1:1)", "defect": "an oxygen vacancy", "series": "Oxygen vacancies in amorphous In–Ga–Zn oxide (In:Ga:Zn = 10:1:1), from site to site", "method": "Plane-wave PAW DFT in our DFT code, at the one k-point (¼, ¼, ¼) and at the film's own fixed lattice. r²SCAN found the structures, with the middle of a smooth cutoff at 330 eV in the searches and then at 540 eV. HSE06, DD-PBE0 and HISS are single points at those structures, at 510 eV. DD-PBE0 has 1/ε∞ = 0.25 of exact exchange, by the film's calculated ε∞, and HISS is a double range-separated hybrid. An even number of electrons was relaxed without spin, and then tested for a lower magnetic state in r²SCAN, but in the hybrids only at saddles with a narrow gap. \"HSE06, relaxed\" is no single point, but has each structure converged again in HSE06. At each charge DFT relaxed starting structures about the site, and for a full shell that stayed there a learned potential proposed more. The lowest form at the site was taken, which needn't be the lowest in the cell. Where hops were searched, it then settled, step by step, into any lower minimum that it reaches with its electrons kept, either over less than 0.2 eV or, if that minimum is no hop away, by a way no higher than its lowest hop. Values are for the settled form unless they say otherwise. A vacancy lies at that O site of the perfect film which is left over when all O are matched to those by the least movement, so it can move while trapped electrons stay on some of the same metals. An ionised one often settles at another site, and its main level then includes that move. Annealing, which wasn't done, would let an ionised one find lower sites and the glass close up further about it, and so raise its levels. A formation energy has the Fermi level at the conduction edge, counts O from ½O₂ and H from ½H₂ at rest, and has Kumagai and Oba's correction for a charge's images. A level (q/q′) is the Fermi level at which those charges tie. Levels are counted from the same method's conduction edge in the perfect cell, with its atoms at rest, so a negative one is in the gap and a positive one in the band. That edge is at Γ, from a 2×2×2 mesh. Electrons that spread over more than a quarter of the atoms are the band's, and give no value. Atoms' shares and charges, lengths and harmonic wavenumbers are r²SCAN's. A free energy adds the ideal gas and three modes for each atom that comes or goes, and no other change in the film's vibrations or edges. To see whether the glass itself had relaxed, each full shell's form was undone, with any missing O put back in the best of up to 25 holes. A form one hop away wasn't, and may include such a gain. It's the end of one of the lowest few hops, and others may end lower. In, Ga and Zn count as bonded to O within 2.65, 2.35 and 2.5 Å, and to H within 2.45, 2.2 and 2.25. A bond to O is broken or made if it passes that by 0.15 Å on both sides. Coordinates are in Å from the O, the vacant site, the H or the middle of two H.", "film's_making": "The film is modelled by 7 cubic, periodic and stoichiometric cells of 177 atoms, with no surface and no hydrogen of their own. A learned potential cooled each from a melt, at 30 K/ps from 1,900 to 700 K, at no pressure. Most compositions were cooled more slowly, but those like this one then tend to crystallise. 1 more of this film's cells was dropped for beginning to crystallise. r²SCAN relaxed the cells to zero pressure, though a cube keeps a shear stress of about 1 GPa, and aged them: it put a vacancy (neutral, and +2) or a proton at each O, or a hydride beside each metal atom, relaxed, undid that and relaxed again, and kept any form that was over 0.04 eV lower with no O–O or metal–metal bond. A wider search can still find lower ones. A sputtered or ALD film isn't made so, and its structure may differ.", "known_errors": "At 34 sites r²SCAN's search was repeated with twice the effort and another seed. Of their 60 forms, 49 kept their energy within 0.05 eV. Seven came out lower, by up to 0.4 eV (about 30% of r²SCAN's gap), and four higher, by up to 0.75. Forms in five compositions were relaxed again in cells eight times as large, in r²SCAN at the lower cutoff and with no new search. Some bare vacancies then gave their electrons to the band, and fell by 0.4 to 1.5 eV (30% of r²SCAN's gap or more), so the small cell can hold forms that a film wouldn't. They were all three neutral ones whose filled level lay within 0.3 eV of the conduction edge, three of 13 from there to 0.7, and seven of nine at +1 within 0.6, but none of 13 deeper forms. With electrons kept at the defect, 39 levels moved by 0.05 eV (root mean square; 4% of that gap), and 81 formation energies by 0.06, but 20 others, in which more than five atoms move over 0.5 Å, by 0.18 (15%). At the same structures, 16 r²SCAN levels differed in VASP by 0.04 eV, and 40 formation energies by 0.07 (root mean squares; 3 and 5% of the gap). From each method's conduction edge, 29 levels lay on average 0.57 eV higher in r²SCAN than in the RPA with G₀W₀'s edge, and 0.40 higher in HSE06 (19 and 14% of G₀W₀'s gap). DD-PBE0's and HISS's differed from the RPA's by 2 and 5% of it (root mean squares), though their gaps are 17% wider. Where the ionised vacancy barely stays at its site, how far it settles depends on the search. ", "lab_check": "We found no measured thermodynamic level or formation energy of this defect in an amorphous film, so those and their trends with composition are unchecked. In crystalline ZnO, each method makes the vacancy deep, with no stable +1 charge, as is observed. Its filled level's depth there was 32% (1.0 eV) less than its absorption peak's energy in HSE06, which misses our bar of 0.8 eV, and 9 to 11% less in DD-PBE0 and HISS. With no bar set, 53 neutral vacancies' filled levels in amorphous InGaZnO₄ were compared with the mean optical depths of states in two sorts of transistor, which were put down to vacancies only by comparison with DFT. On average HSE06's were 17 and 31% too shallow, DD-PBE0's 36 and 13% too deep, and HISS's within 15%. HSE06's gap of amorphous InGaZnO₄ is 21% under measured ones, and DD-PBE0's and HISS's are 8 to 9% over.", "cell": {"atoms": "In60 Ga6 Zn6 O105", "side_Å": 13.35, "film's_density_g/cm³": 6.57}, "site": "cell 5, site 95 (In3Ga), an O that was chosen at random, apart from its cell's others", "that_O_in_the_perfect_film": {"its_metals_(and_how_many_O_each_has)": "Ga at 1.86 Å (4 O), In at 2.20 Å (6 O), In at 2.28 Å (5 O), In at 2.61 Å (6 O)", "Bader_charge_e": -1.31, "electron's_potential_energy_over_the_mean_at_O_eV": -0.4, "atoms_within_3.5_Å_xyz": "O 0.00 0.00 0.00; Ga 1.01 1.04 -1.16; In -1.70 -0.97 -1.00; In -0.55 1.67 1.46; In 0.93 -2.38 0.52; O 0.50 2.78 -0.79; O -0.64 -2.81 -0.75; O 1.48 1.59 2.14; O 2.37 -1.74 -0.82; O 0.82 0.71 -2.93; O -3.00 -0.49 0.76; O 2.84 1.10 -0.76; O -0.45 -2.32 2.15; O -2.15 2.36 0.28; O -1.19 0.35 3.06; O 2.30 -1.36 2.03"}, "cell's_gap_eV": {"r²SCAN": 0.99, "HSE06": 2.01, "DD-PBE0": 2.7, "HISS": 2.91, "HSE06, relaxed": 2.12}, "calculated_static_permittivity_in_the_correction": 14.6, "charges": [{"charge": "+2", "starting_structures": "30, of which 10 went to another place or bonding", "has_settled_at_another_O_site": {"its_metals_(and_how_many_O_each_has)": "In at 1.97 Å (5 O), In at 2.10 Å (6 O), In at 2.20 Å (5 O)", "Bader_charge_e": -1.25, "electron's_potential_energy_over_the_mean_at_O_eV": 0.38}, "from_the_chosen_site_Å": 5.63, "film's_change": {"furthest_move": "O by 2.64 Å", "move_over_0.5_Å": "4 O and 1 In", "bonds_broken": "6 In–O", "bonds_made": "4 In–O and 1 Ga–O"}, "atoms_within_3.5_Å_xyz": "In 1.68 -0.63 -0.13; O 1.48 1.41 0.33; O 0.29 -2.17 0.48; In -0.05 1.67 1.66; O -2.18 -0.53 -0.96; O -1.77 0.29 1.69; In -1.75 -1.59 0.80; O 0.40 0.91 -2.45; O 1.10 0.28 2.80; O -1.36 2.70 0.20; In -2.90 1.25 -0.06; In -1.47 -0.09 -2.95; In 1.78 2.29 -1.55; O 2.32 -1.85 -1.70", "formation_energy_eV": {"r²SCAN": 1.48, "HSE06": 1.5, "DD-PBE0": 2.12, "HISS": 2.49, "HSE06, relaxed": 1.53}, "of_which_the_images'_correction_in_r²SCAN_eV": 0.3, "formation_energy_at_the_chosen_site,_before_it_settles_eV": {"r²SCAN": 2.69, "HSE06": 2.77, "DD-PBE0": 3.39, "HISS": 3.84, "HSE06, relaxed": 2.87}}, {"charge": "+1", "starting_structures": "3, of which 1 gave electrons to the conduction band", "trapped_electrons": {"of_the_highest_filled_level": "Ga with 3 O has 28% (and gains 0.50 e), In with 5 O has 8% (and gains 0.15 e), In with 4 O has 5% (and gains 0.11 e)", "closest_of_those_metals": "Ga–In at 3.26 Å, against 3.11 in the perfect film"}, "film's_change": {"furthest_move": "In by 0.44 Å", "bonds_broken": "1 In–O", "bonds_made": "1 In–O"}, "trapped_electrons'_Kohn–Sham_level_eV": {"r²SCAN": -0.66, "HSE06": -1.15, "DD-PBE0": -1.81, "HISS": -1.75, "HSE06, relaxed": -1.08}, "formation_energy_eV": {"r²SCAN": 4.44, "HSE06": 4.4, "DD-PBE0": 4.73, "HISS": 5.18, "HSE06, relaxed": 4.41}, "of_which_the_images'_correction_in_r²SCAN_eV": 0.1}, {"charge": "0", "starting_structures": "35, of which 7 gave electrons to the conduction band", "trapped_electrons": {"of_the_highest_filled_level": "Ga with 3 O has 22% (and gains 0.73 e), In with 5 O has 12% (and gains 0.40 e)", "closest_of_those_metals": "Ga–In at 2.90 Å, against 3.37 in the perfect film"}, "film's_change": {"furthest_move": "In by 0.43 Å", "bonds_broken": "1 In–O"}, "atoms_within_3.5_Å_xyz": "Ga 0.82 0.98 -1.15; In -1.48 -0.77 -0.98; In -0.60 1.76 1.54; In 1.01 -2.63 0.53; O -0.61 -2.74 -0.73; O 0.47 2.80 -0.88; O 1.43 1.62 2.09; O 2.72 1.09 -0.76; O 2.34 -1.79 -0.81; O -2.93 -0.46 0.74; O -0.44 -2.27 2.07; O -2.13 2.36 0.26; O 0.93 0.77 -2.98; O -1.20 0.37 3.06; O 2.29 -1.42 1.99", "trapped_electrons'_Kohn–Sham_level_eV": {"r²SCAN": -0.7, "HSE06": -1.25, "DD-PBE0": -1.91, "HISS": -1.82, "HSE06, relaxed": -1.34}, "formation_energy_eV": {"r²SCAN": 4.21, "HSE06": 3.99, "DD-PBE0": 4.0, "HISS": 4.44, "HSE06, relaxed": 3.97}, "a_lower_form_one_hop_away": {"hop": "the vacancy moves", "barrier_in_r²SCAN_eV": 1.36, "formation_energy_eV": {"r²SCAN": 3.68, "HSE06": 3.43, "DD-PBE0": 3.45, "HISS": 3.93, "HSE06, relaxed": 3.41}}}], "level_(+2/0)_from_the_conduction_edge_eV": {"r²SCAN": 1.37, "HSE06": 1.25, "DD-PBE0": 0.94, "HISS": 0.97, "HSE06, relaxed": 1.22}, "that_level_with_the_lower_forms_one_hop_away_eV": {"r²SCAN": 1.1, "HSE06": 0.97, "DD-PBE0": 0.67, "HISS": 0.72, "HSE06, relaxed": 0.94}, "stable_charge_at_the_conduction_edge,_before_any_hop": {"r²SCAN": "+2", "HSE06": "+2", "DD-PBE0": "+2", "HISS": "+2", "HSE06, relaxed": "+2"}, "those_methods_agree_on_it": true, "levels_with_every_charge_at_the_chosen_site_eV": {"(+2/0)": {"r²SCAN": 0.76, "HSE06": 0.61, "DD-PBE0": 0.31, "HISS": 0.3, "HSE06, relaxed": 0.55}, "(+2/+1)": {"r²SCAN": 1.75, "HSE06": 1.63, "DD-PBE0": 1.34, "HISS": 1.34, "HSE06, relaxed": 1.54}, "(+1/0)": {"r²SCAN": -0.23, "HSE06": -0.41, "DD-PBE0": -0.72, "HISS": -0.74, "HSE06, relaxed": -0.44}}, "correlation_energy_U_there,_the_second_electron's_level_less_the_first's_eV": {"r²SCAN": -1.98, "HSE06": -2.05, "DD-PBE0": -2.06, "HISS": -2.08, "HSE06, relaxed": -1.98}, "notes": ["At charge +2, a plain relaxation, as the O left it, took the vacancy to another site, and lower than its form at the chosen site settled, so it settled from there instead."], "note_on_the_runs": "A run of rough relaxations has up to four, with the time of all and the steps of the longest.", "run_times": ["rough r²SCAN relaxations of a search, in our DFT code, 26 runs (176 to 177 atoms): 34 to 478 s each on 8 vCPUs (AMD EPYC, Intel Xeon).", "relaxations with a learned potential, and not DFT, 2 runs (176 atoms): 8 to 9 s each on one shared H100.", "rough r²SCAN relaxations of a search, in our DFT code, 18 runs (176 to 177 atoms): 140 to 2,683 s each on 4 vCPUs (AMD EPYC, Intel Xeon).", "r²SCAN relaxation and single point, in our DFT code, 6 runs (176 to 177 atoms): 178 to 546 s each on 8 vCPUs (AMD EPYC, Intel Xeon).", "single points in HSE06, DD-PBE0, HISS, with the search for lower states, in our DFT code, 4 runs (176 atoms): 43 to 106 s each on one H100.", "HSE06 relaxation and single point, in our DFT code, 4 runs (176 atoms): 31 to 48 s each on one H100.", "the molecule O₂ in each method, in our DFT code (2 atoms): 82 s on one H200.", "r²SCAN force constants by finite differences, in our DFT code (177 atoms): 230 s on 8 vCPUs (AMD EPYC).", "r²SCAN relaxation and single point, in our DFT code (177 atoms): 12 s on one H200.", "single points in HSE06, DD-PBE0, HISS, with the search for lower states, in our DFT code (177 atoms): 42 s on one H200.", "HSE06 relaxation and single point, in our DFT code (177 atoms): 22 s on one H200.", "single points in r²SCAN, HSE06, DD-PBE0, HISS, with the search for lower states, in our DFT code (177 atoms): 136 s on one H200.", "single points in HSE06, with the search for lower states, in our DFT code (177 atoms): 42 s on one H200."]}